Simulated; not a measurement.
{"formula": "Sr3Al4O9", "space_group": "P-1", "property": "quasiparticle band gap", "method": {"name": "G₀W₀ from r²SCAN, without phonons or spin–orbit coupling, but for the values that name the coupling", "program": "dft", "known_error": "In our tests on 25 oxides such as SnO₂, CaO and LaAlO₃, G₀W₀ from r²SCAN missed 12 measured band gaps by 0.4 eV on average, either way, and lay 0.3 above 13 edges of absorption."}, "notes": ["For the gap with spin–orbit coupling, each band edge is moved as the coupling moves it in r²SCAN.", "Excitons absorb light below this gap: by some tens of meV in a covalent semiconductor, by up to several tenths of an eV in an oxide, and by 1 to 4 eV where molecular ions or separate groups, such as NO₂⁻ or VO₄³⁻, hold them.", "The DFT code gives the quasiparticle levels, and our own scripts extrapolate them in plane waves and k-points and interpolate them onto a denser mesh of k-points.", "Coordinates of k are in the reciprocal axes of the conventional cell."], "structure": {"cell": {"a": 6.631, "b": 7.902, "c": 9.542, "alpha": 84.87, "beta": 73.1, "gamma": 73.84}, "sites": [["Sr", "2i", 0.0526, 0.0564, 0.1901], ["Sr", "2i", 0.1812, 0.5686, 0.1693], ["Sr", "2i", 0.3081, 0.2129, 0.4568], ["Al", "2i", 0.2556, 0.7386, 0.4395], ["Al", "2i", 0.3306, 0.5546, 0.7354], ["Al", "2i", 0.3986, 0.1757, 0.8008], ["Al", "2i", 0.4335, 0.8121, 0.9189], ["O", "2i", 0.0265, 0.8097, 0.3748], ["O", "2i", 0.2056, 0.7211, 0.6301], ["O", "2i", 0.2137, 0.3771, 0.7786], ["O", "2i", 0.2586, 0.0194, 0.8881], ["O", "2i", 0.297, 0.6557, 0.901], ["O", "2i", 0.3024, 0.2384, 0.1959], ["O", "2i", 0.3904, 0.5237, 0.3621], ["O", "2i", 0.4152, 0.8036, 0.1064], ["O", "2i", 0.4347, 0.8818, 0.3816]], "relaxed_in": "r²SCAN", "starting_structure": "a guess, made by putting other elements into another crystal's structure, and relaxing or resizing it with learned potentials"}, "values": {"band_gap_eV": 6.74, "gap_type": "indirect", "valence_top_at": "near k = (0.47, −0.28, 0.21)", "conduction_bottom_at": "Γ", "least_direct_gap_eV": 6.88, "least_direct_gap_at": "Γ", "numerical_error_eV": 0.1, "quasiparticle_weight_at_valence_top": 0.79, "quasiparticle_weight_at_conduction_bottom": 0.87, "gap_between_the_same_states_in_r²SCAN_eV": 4.53, "gap_between_the_same_states_with_bare_exchange_eV": 13.5, "band_gap_with_spin_orbit_eV": 6.74, "least_direct_gap_with_spin_orbit_eV": 6.88}, "ground_state": {"method": "r²SCAN", "program": "dft", "energy_above_hull_meV_per_atom": 0, "band_gap_eV": 4.53, "magnetic_order": "none"}, "notes_on_the_results": {"notes": ["On 16 k-points, with the screening and the empty bands cut off at 100 eV, G₀W₀'s gap is an unconverged 6.16 eV. Extrapolating the mesh, from 6 and 16 points, changes that by 0.00 eV. Extrapolating the basis, by runs with harder PAW files and cutoffs of up to 260 eV on a coarser mesh, and by a remainder that is fitted to higher cutoffs in small cells, changes it by +0.59 eV. An edge lies between the mesh's points, where the correction is interpolated. The numerical error is about ±0.10 eV, mostly from the basis.", "Spin–orbit coupling changes r²SCAN's gap by under 0.02 eV."]}, "run_times": {"this_property": ["G₀W₀@r²SCAN quasiparticle energies with their ground state, 2 runs (32 atoms): 23 s (6 k-points, 1,139 bands, 100 eV screening cutoff) and 50 s (2 k-points, 2,339 bands, 165 eV screening cutoff) on 16 vCPUs (AMD EPYC).", "G₀W₀@r²SCAN quasiparticle energies with their ground state, 2 runs (32 atoms): 43 s (16 k-points, 1,139 bands, 100 eV screening cutoff) and 1.9 min (2 k-points, 4,502 bands, 260 eV screening cutoff) on 60 vCPUs (Intel Xeon).", "G₀W₀@r²SCAN quasiparticle energies with their ground state, 2 runs (32 atoms, 2 k-points): 45 s (1,139 bands, 100 eV screening cutoff) and 80 s (1,250 bands, 105 eV screening cutoff) on 4 vCPUs (AMD EPYC).", "r²SCAN single point with band energies, 2 runs (32 atoms, 24 k-points): 8 s (bands at 6 k-points) and 8 s (bands at 2 k-points) on 16 vCPUs (AMD EPYC).", "r²SCAN+SOC single point with band energies (32 atoms, 24 k-points, with a search for the band edges over many further k-points): 30 s on 16 vCPUs (AMD EPYC).", "Together these used 3.3 vCPU-hours."]}}